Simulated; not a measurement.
{"subject": "A step of wet etching: the Si–Si bond of SiH(OH)–Si on an edge of a ten-atom cage cut from silicon and capped with H, as on a (100) face, attacked in water by OH⁻ with N(CH₃)₄⁺, with 3 further water molecules", "context": "The cluster is a free molecule that stands for one site of silicon, with no lattice to hold it. The etchant is met in concentrated TMAH. Clusters and etchants are crossed systematically, so this needn't be a workable etch, and one step's rate isn't a film's etch rate.", "cluster_smiles": "O[SiH:1]1[SiH]2[SiH2][SiH]3[SiH2][SiH]([SiH2]2)[SiH2][SiH:2]1[SiH2]3", "etchant_smiles": "[OH-:3].C[N+](C)(C)C", "numbered_atoms": "1 is the centre, 2 leaves it, and 3 or an atom like it attacks. Protons on N, O, S and halogens are free to move, so the names are of the starting forms.", "total_charge": 0, "method": {"search": "A learned potential (OrbMol-v2), with a correction for the solvent that we fitted to DFT, searched at random for the complexes, intermediates and saddles, with protons passing directly or by way of the other molecules. It kept only paths on which the named etchant breaks the named bond, though a water may bind the centre too, and which leave the cluster's other bonds whole. So an attack by another of the molecules, on another bond or on a capping group may be faster. Most of that search ran on a quicker network that we taught to copy the potential, which then refined the lowest. All structures are closed shells, so no path by way of radicals, or of the solid's own electrons and holes, was searched.", "structures_and_vibrations": "B3LYP-D4 in PySCF, in a C-PCM continuum of water with SMD's radii (but at least 2 Å for metals), then converged the lowest candidates, followed each saddle downhill to both its ends by relaxations in short steps, and gave the vibrations, by differences of its forces. Its basis is def2-SVP on H to F, and def2-TZVP on heavier atoms without the main groups' f functions, with diffuse functions on N, chalcogens and halogens. Every structure, vibration and energy here is from DFT or beyond. ", "energies": "Final energies are single points by PySCF, in the def2-TZVPD basis with density fitting, in SMD's continuum of water at 25 °C, with SMD18's radii for Br and I and at least 2 Å for each metal. Elements past Kr have def2's scalar-relativistic core potentials, and there is no other relativity, no spin–orbit coupling and no counterpoise correction. The second continuum is C-PCM, with 1.2 times the van der Waals radii (1.32 Å for H, and at least 2.4 Å for metals) and no surface tensions. The values in a vacuum are on the same structures. There most ions with two or more negative charges don't bind their last electrons, which only the basis holds in. CCSD(T) is a composite estimate of its basis limit in a vacuum, with ωB97M-V's solvation energy added: Hartree–Fock in quadruple zeta, MP2's correlation extrapolated from triple and quadruple zeta (both by PySCF), and Psi4's DLPNO-CCSD(T) less its local MP2 in triple zeta, with its normal cut-offs, but for a tight one on pairs and looser ones on triples. The bases are jun-cc-pV(n+d)Z for H, B to F and Al to Cl, cc-pwCVnZ for the d block, and aug-cc-pwCVnZ less its highest diffuse shell for the heavier p block, with core potentials from Cu on. The d block's outer cores and the heavier p block's d shells are correlated, and other cores are frozen. On 14 small reactions of ours, the local approximation was 0.014 eV (0.6% of their mean size) from canonical CCSD(T) on average, and at most 0.04 eV (3%), and bound every complex a little too weakly.", "charges_and_bond_orders": "Charges, Wiberg's bond orders (both in intrinsic atomic orbitals) and frontier levels are ωB97M-V's in SMD. Atoms are numbered by their lines in that point's own structure, and angles are in degrees.", "free_energies": "A free energy adds to each method's energy the zero-point and thermal terms of a rigid rotor and harmonic oscillator, with Grimme's free-rotor entropy for soft modes, at 1 mol/L. Each state is the lowest arrangement that was found for it, with no symmetry number or entropy of conformers, so values are for one bond. Changes of conformer and of hydrogen bonds, the moves of protons away from an intermediate's centre or within the reactants' and products' complexes, and a metal's uptake of water are all taken to be fast.", "barriers_and_rates": "The barrier is the largest rise in free energy along the path, from the separate reactants, their complex, or any intermediate that is reached before that rise's top. B3LYP-D4, with estimated thermal terms, judges which minima off the path are so reached. But where such a minimum seemed deep enough to raise the barrier, and its way in lay within about 30 kJ/mol of that top, ωB97M-V at 25 °C settles it for all methods. Every method's barrier is along the path that is lowest by ωB97M-V, which needn't be its own lowest. Rates are Eyring's, with no tunnelling or recrossing. The continuum is that of pure water at 25 °C at every temperature, which is a rough stand-in for a hot or concentrated bath, and its own entropy is counted in the energy. Bringing molecules together costs a gas's entropy here, so a barrier from the separate reactants probably grows too fast with temperature, by roughly 15 kJ/mol in 100 K, and these rates give no reliable activation energy."}, "known_errors": "These calculations missed their check against measurements, in every method. On 31 measured rates of molecules in water, ωB97M-V's barriers are 13 kJ/mol (17%) off on average, which is over a hundredfold in rate. It orders 49 of 53 clearly different pairs of molecules' rates rightly, but its differences are about as far off as the measured ones are large. Against 19 etch rates of Si, Ge and their compounds, each taken as one site's barrier, it's 27 kJ/mol (30%) off, and orders only 16 of 21 clear pairs rightly, so it doesn't predict selectivities. Its 22 activation energies are 30 kJ/mol (51%) too low on average. No molecule tested an oxidation, fluoride's attack on Si, or any bond of Si or Ge but Si–O, and nothing tested HfO₂, ZrO₂, a low-k film or any III–V compound but AlN. For Si–Si and Si–H bonds, ωB97M-V's barriers are 4 kJ/mol (5%) off on average against five etch rates of silicon, in baths with no oxidant. Water's own path also runs in such a bath, so a barrier above water's doesn't mean that this etchant slows the step. In our own tests, three new searches in place of the one, with an earlier and less thorough way of following them up, moved 102 barriers by 4 kJ/mol (6%) on average, 13 of them by over 10, and by at most 26. Converging and vibrating the structures again in a triple-zeta basis on every atom moved 21 smaller cases' barriers by 1.2 kJ/mol (1.4%) on average, and by at most 4. The forces leave out the grid's response. Adding it, on a finer grid, moved 34 structures' free energies by 0.3 kJ/mol on average (0.4% of a typical barrier), and by at most 3.", "separate_reactants": {"about": "The zero of every level is the cluster alone at 1 mol/L, and the etchant together with its waters at 1 mol/L, each in the continuum. That leaves out the coming together of C₄H₁₂N⁺ and OH⁻ from a dilute bath, whose free energy is +6 kJ/mol by ωB97M-V at 1 mol/L, from three waters round each.", "cluster": {"centre": "Si2", "centre's_charge": 0.74, "centre's_neighbours": [{"atoms": "Si2–Si10", "group": "SiH(Si)(Si), which leaves", "length_ang": 2.351, "bond_order": 0.94, "charge": -0.02}, {"atoms": "Si2–O1", "group": "OH", "length_ang": 1.675, "bond_order": 0.75, "charge": -0.9, "hydrogen_bonds_accepted": 0, "angle_from_the_leaving_atom": 111}, {"atoms": "Si2–Si3", "group": "SiH(Si)(Si)", "length_ang": 2.344, "bond_order": 0.97, "charge": 0.01, "angle_from_the_leaving_atom": 110}, {"atoms": "Si2–H13", "group": "H", "length_ang": 1.492, "bond_order": 0.9, "charge": -0.15, "angle_from_the_leaving_atom": 109}], "highest_filled_eV": -9.195, "lowest_empty_eV": 0.374}, "etchant_with_its_waters": {"molecules": "C₄H₁₂N⁺ + OH⁻ + 3 H₂O", "highest_filled_eV": -9.823}}, "mechanism": "associative: the centre takes a new group, and the bond breaks afterwards", "lowest_path_found": [{"point": "the reactants' complex", "molecules": "Si₁₀H₁₅O⁻ + C₄H₁₂N⁺ + 4 H₂O", "free_energy_at_25_C_kJ_per_mol": {"ωB97M-V": -24.5, "PBE0-D3(BJ)": -25.8, "r²SCAN-D4": -26.8, "LC-ωPBE-D3(BJ)": -19.8, "ωB97M-V in C-PCM": -21.5}, "energy_without_thermal_terms_by_ωB97M-V_kJ_per_mol": -101.6, "centre": "Si2", "centre's_charge": 0.78, "centre's_neighbours": [{"atoms": "Si2–Si10", "group": "SiH(Si)(Si), which leaves", "length_ang": 2.363, "bond_order": 0.91, "charge": -0.04}, {"atoms": "Si2–O1", "group": "O", "length_ang": 1.613, "bond_order": 0.91, "charge": -1.02, "hydrogen_bonds_accepted": 3, "angle_from_the_leaving_atom": 112}, {"atoms": "Si2–Si3", "group": "SiH(Si)(Si)", "length_ang": 2.364, "bond_order": 0.91, "charge": -0.04, "angle_from_the_leaving_atom": 107}, {"atoms": "Si2–H22", "group": "H", "length_ang": 1.502, "bond_order": 0.87, "charge": -0.18, "angle_from_the_leaving_atom": 106}], "imaginary_modes_counted_as_real_per_cm": ["9i"]}, {"point": "saddle 1", "what": "Between the two ends of its descents, Si2–O12 forms.", "unstable_mode_per_cm": "77i", "that_mode_mostly_changes": ["Si2–O12"], "free_energy_at_25_C_kJ_per_mol": {"ωB97M-V": 26.4, "PBE0-D3(BJ)": 33.8, "r²SCAN-D4": 28.5, "LC-ωPBE-D3(BJ)": 32.2, "ωB97M-V in C-PCM": 22.4}, "energy_without_thermal_terms_by_ωB97M-V_kJ_per_mol": -45.1, "centre": "Si2", "centre's_charge": 0.76, "centre's_neighbours": [{"atoms": "Si2–Si10", "group": "SiH(Si)(Si), which leaves", "length_ang": 2.344, "bond_order": 0.93, "charge": 0.01}, {"atoms": "Si2–O1", "group": "OH", "length_ang": 1.676, "bond_order": 0.75, "charge": -0.89, "hydrogen_bonds_accepted": 0, "angle_from_the_leaving_atom": 121}, {"atoms": "Si2–Si3", "group": "SiH(Si)(Si)", "length_ang": 2.344, "bond_order": 0.93, "charge": 0.01, "angle_from_the_leaving_atom": 111}, {"atoms": "Si2–O12", "group": "OH", "length_ang": 2.558, "bond_order": 0.12, "charge": -0.9, "hydrogen_bonds_accepted": 2, "angle_from_the_leaving_atom": 84}, {"atoms": "Si2–H22", "group": "H", "length_ang": 1.51, "bond_order": 0.85, "charge": -0.2, "angle_from_the_leaving_atom": 101}]}, {"point": "intermediate 1", "what": "an adduct", "molecules": "Si₁₀H₁₇O₂⁻ + C₄H₁₂N⁺ + 3 H₂O", "free_energy_at_25_C_kJ_per_mol": {"ωB97M-V": 2.8, "PBE0-D3(BJ)": 9.5, "r²SCAN-D4": 7.0, "LC-ωPBE-D3(BJ)": 11.6}, "energy_without_thermal_terms_by_ωB97M-V_kJ_per_mol": -75.9, "centre": "Si2", "centre's_charge": 0.87, "centre's_neighbours": [{"atoms": "Si2–Si10", "group": "SiH(Si)(Si), which leaves", "length_ang": 2.376, "bond_order": 0.88, "charge": -0.04}, {"atoms": "Si2–O1", "group": "OH", "length_ang": 1.711, "bond_order": 0.68, "charge": -0.91, "hydrogen_bonds_accepted": 0, "angle_from_the_leaving_atom": 125}, {"atoms": "Si2–Si3", "group": "SiH(Si)(Si)", "length_ang": 2.378, "bond_order": 0.88, "charge": -0.04, "angle_from_the_leaving_atom": 108}, {"atoms": "Si2–O20", "group": "OH", "length_ang": 1.868, "bond_order": 0.43, "charge": -0.85, "hydrogen_bonds_accepted": 2, "angle_from_the_leaving_atom": 94}, {"atoms": "Si2–H22", "group": "H", "length_ang": 1.554, "bond_order": 0.75, "charge": -0.27, "angle_from_the_leaving_atom": 91}]}, {"point": "held point 1", "what": "No clearly lower saddle was found for this part, in which Si2–Si10 breaks. So B3LYP-D4 held that bond at a series of lengths, and relaxed each structure from its neighbour, starting from an arrangement that the learned potential had searched for. This is that scan's highest point.", "scan's_lengths_ang": [2.4, 2.51, 2.66, 2.83, 2.98], "scan's_B3LYP-D4_energies_above_a_minimum_with_the_bond_whole_kJ_per_mol": [0.3, -4.7, -6.4, -9.1, -10.1], "free_energy_at_25_C_kJ_per_mol": {"ωB97M-V": -0.6, "r²SCAN-D4": 5.0, "LC-ωPBE-D3(BJ)": 10.5, "ωB97M-V in C-PCM": -2.4}, "energy_without_thermal_terms_by_ωB97M-V_kJ_per_mol": -78.4, "note": "By ωB97M-V, with the thermal terms, it lies under a neighbouring minimum, and so is no barrier from that side.", "centre": "Si2", "centre's_charge": 0.95, "centre's_neighbours": [{"atoms": "Si2–Si10", "group": "SiH(Si)(Si), which leaves", "length_ang": 2.401, "bond_order": 0.76, "charge": -0.12}, {"atoms": "Si2–O1", "group": "OH", "length_ang": 1.825, "bond_order": 0.46, "charge": -0.87, "hydrogen_bonds_accepted": 2, "angle_from_the_leaving_atom": 169}, {"atoms": "Si2–Si3", "group": "SiH(Si)(Si)", "length_ang": 2.38, "bond_order": 0.87, "charge": -0.06, "angle_from_the_leaving_atom": 97}, {"atoms": "Si2–O20", "group": "OH", "length_ang": 1.714, "bond_order": 0.67, "charge": -0.91, "hydrogen_bonds_accepted": 0, "angle_from_the_leaving_atom": 93}, {"atoms": "Si2–H22", "group": "H", "length_ang": 1.503, "bond_order": 0.82, "charge": -0.21, "angle_from_the_leaving_atom": 85}]}, {"point": "intermediate 2", "what": "an intermediate with the bond broken and a new group on the centre", "molecules": "Si₁₀H₁₇O₂⁻ + C₄H₁₂N⁺ + 3 H₂O", "free_energy_at_25_C_kJ_per_mol": {"ωB97M-V": -37.4, "PBE0-D3(BJ)": -25.7, "r²SCAN-D4": -27.5, "LC-ωPBE-D3(BJ)": -11.3, "ωB97M-V in C-PCM": -46.0}, "energy_without_thermal_terms_by_ωB97M-V_kJ_per_mol": -106.7, "centre": "Si2", "centre's_charge": 1.22, "centre's_neighbours": [{"atoms": "Si2–Si10", "group": "SiH(Si)(Si), which leaves", "length_ang": 4.272, "bond_order": 0, "charge": -0.41}, {"atoms": "Si2–O1", "group": "OH", "length_ang": 1.656, "bond_order": 0.75, "charge": -0.9, "hydrogen_bonds_accepted": 1, "angle_from_the_leaving_atom": 110}, {"atoms": "Si2–Si3", "group": "SiH(Si)(Si)", "length_ang": 2.344, "bond_order": 0.94, "charge": -0.04, "angle_from_the_leaving_atom": 76}, {"atoms": "Si2–O18", "group": "OH", "length_ang": 1.656, "bond_order": 0.76, "charge": -0.89, "hydrogen_bonds_accepted": 1, "angle_from_the_leaving_atom": 42}, {"atoms": "Si2–H22", "group": "H", "length_ang": 1.489, "bond_order": 0.87, "charge": -0.19, "angle_from_the_leaving_atom": 137}]}, {"point": "saddle 2", "what": "Between the two ends of its descents, H54 moves from O20 to Si10.", "unstable_mode_per_cm": "1339i", "that_mode_mostly_changes": ["O20–H54", "Si10–H54"], "free_energy_at_25_C_kJ_per_mol": {"ωB97M-V": -21.3, "PBE0-D3(BJ)": -16.4, "r²SCAN-D4": -27.8, "LC-ωPBE-D3(BJ)": -3.4, "ωB97M-V in C-PCM": -28.2}, "energy_without_thermal_terms_by_ωB97M-V_kJ_per_mol": -76.9, "centre": "Si2", "centre's_charge": 1.24, "centre's_neighbours": [{"atoms": "Si2–Si10", "group": "SiH(Si)(Si), which leaves", "length_ang": 4.237, "bond_order": 0, "charge": -0.18}, {"atoms": "Si2–O1", "group": "OH", "length_ang": 1.657, "bond_order": 0.76, "charge": -0.94, "hydrogen_bonds_accepted": 0, "angle_from_the_leaving_atom": 115}, {"atoms": "Si2–Si3", "group": "SiH(Si)(Si)", "length_ang": 2.353, "bond_order": 0.91, "charge": -0.06, "angle_from_the_leaving_atom": 79}, {"atoms": "Si2–O20", "group": "OH", "length_ang": 1.629, "bond_order": 0.83, "charge": -0.95, "hydrogen_bonds_accepted": 2, "angle_from_the_leaving_atom": 37}, {"atoms": "Si2–H22", "group": "H", "length_ang": 1.497, "bond_order": 0.85, "charge": -0.22, "angle_from_the_leaving_atom": 133}], "other_changing_bonds": [{"atoms": "Si10–H54", "length_ang": 1.81, "bond_order": 0.58}, {"atoms": "O20–H54", "length_ang": 1.296, "bond_order": 0.34}]}, {"point": "the products' complex", "molecules": "Si₁₀H₁₇O₂⁻ + C₄H₁₂N⁺ + 3 H₂O", "free_energy_at_25_C_kJ_per_mol": {"ωB97M-V": -100.5, "PBE0-D3(BJ)": -77.9, "r²SCAN-D4": -91.0, "LC-ωPBE-D3(BJ)": -82.9, "ωB97M-V in C-PCM": -100.3}, "energy_without_thermal_terms_by_ωB97M-V_kJ_per_mol": -162.4, "centre": "Si2", "centre's_charge": 1.27, "centre's_neighbours": [{"atoms": "Si2–Si10", "group": "SiH₂(Si)(Si), which leaves", "length_ang": 7.089, "bond_order": 0, "charge": 0.2}, {"atoms": "Si2–O1", "group": "O", "length_ang": 1.599, "bond_order": 0.96, "charge": -1.08, "hydrogen_bonds_accepted": 2}, {"atoms": "Si2–Si3", "group": "SiH(Si)(Si)", "length_ang": 2.366, "bond_order": 0.83, "charge": -0.12}, {"atoms": "Si2–O20", "group": "OH", "length_ang": 1.669, "bond_order": 0.73, "charge": -0.94, "hydrogen_bonds_accepted": 0}, {"atoms": "Si2–H22", "group": "H", "length_ang": 1.496, "bond_order": 0.84, "charge": -0.22}], "imaginary_modes_counted_as_real_per_cm": ["4i"]}], "barrier": {"at_25_C_kJ_per_mol": {"ωB97M-V": 50.9, "PBE0-D3(BJ)": 59.6, "r²SCAN-D4": 55.3, "LC-ωPBE-D3(BJ)": 52.0, "ωB97M-V in C-PCM": 43.9}, "range_over_the_methods_kJ_per_mol": 15.7, "that_range_as_percent_of_ωB97M-V's_barrier": 31, "by_ωB97M-V_it_runs": "from the reactants' complex to saddle 1", "its_parts_by_ωB97M-V_kJ_per_mol": {"energy_in_a_vacuum": -7.4, "the_continuum": 63.9, "zero_point_energy": -6.3, "thermal_enthalpy": -1.0, "minus_T_times_entropy": 1.8}}, "rates": [{"celsius": 25, "barrier_by_ωB97M-V_kJ_per_mol": 50.9, "log10_of_the_rate_per_second_with_1_mol_per_L_of_etchant_with_its_parts_together": {"ωB97M-V": 3.9, "PBE0-D3(BJ)": 2.4, "r²SCAN-D4": 3.1, "LC-ωPBE-D3(BJ)": 3.7, "ωB97M-V in C-PCM": 5.1}}, {"celsius": 80, "barrier_by_ωB97M-V_kJ_per_mol": 51.1, "log10_of_the_rate_per_second_with_1_mol_per_L_of_etchant_with_its_parts_together": {"ωB97M-V": 5.3, "PBE0-D3(BJ)": 4.0, "r²SCAN-D4": 4.7, "LC-ωPBE-D3(BJ)": 5.1, "ωB97M-V in C-PCM": 6.3}}], "net_reaction": {"about": "That bond's reaction with the neutral reagent, between separate molecules in the continuum with no explicit water, each at 1 mol/L but for water, which is pure. Against eight measured equilibria, ωB97M-V's net reactions are 28 kJ/mol (109%) too favourable for the four in which HF replaces a borate's OH, and 6 (47%) off on average for the rest.", "smiles": "O + O[SiH]1[SiH]2[SiH2][SiH]3[SiH2][SiH]([SiH2]2)[SiH2][SiH]1[SiH2]3 >> O[SiH](O)[SiH]1[SiH2][SiH]2[SiH2][SiH2][SiH2][SiH]([SiH2]2)[SiH2]1", "free_energy_at_25_C_kJ_per_mol": {"ωB97M-V": -61.0, "PBE0-D3(BJ)": -39.6, "r²SCAN-D4": -53.5, "LC-ωPBE-D3(BJ)": -46.1, "CCSD(T)": -51.1, "ωB97M-V in C-PCM": -61.1}, "energy_without_thermal_terms_by_ωB97M-V_kJ_per_mol": -86.3}, "other_saddles_or_held_points": {"about": "These are the structures' own B3LYP-D4 energies, with no thermal terms, above the reactants' complex. None is on the paths above.", "list": [{"between": ["the reactants' complex", "intermediate 2"], "is_a_saddle": true, "energy_kJ_per_mol": 101.8, "changing_bonds_ang": ["Si–Si 2.41", "Si–O 2.34", "O–H 1.03", "O–H 1.54"]}]}, "starts_in_the_search": 28747, "series": ["A bond on an edge of a ten-atom cage cut from silicon and capped with H, as on a (100) face, in which what changes is the centre's groups", "SiH(OH)–Si on an edge of a ten-atom cage cut from silicon and capped with H, as on a (100) face with each etchant"], "run_times": ["search by a learned potential (OrbMol-v2) plus a model of solvation, 3 runs (55 atoms): 1,061 to 2,067 s each on 32 vCPUs (AMD EPYC).", "convergence of saddles, with the descents to their ends, by B3LYP-D4 in C-PCM water, in PySCF, 13 runs (55 atoms): 2,460 to 7,791 s each on 32 vCPUs (AMD EPYC, Intel Xeon).", "relaxation of the lowest candidates by B3LYP-D4 in C-PCM water, in PySCF, 8 runs (55 atoms): 667 to 17,367 s each on 32 vCPUs (AMD EPYC, Intel Xeon).", "vibrations by B3LYP-D4 in C-PCM water, in PySCF, 47 runs (27 to 55 atoms): 805 to 4,431 s each on 32 vCPUs (AMD EPYC, Intel Xeon).", "def2-TZVPD single points in PySCF, in four functionals in SMD water, and in ωB97M-V also in C-PCM and a vacuum, 11 runs (55 atoms): 1,258 to 2,430 s each on 32 vCPUs (AMD EPYC, Intel Xeon).", "search by a learned potential (OrbMol-v2) plus a model of solvation, 5 runs (27 to 55 atoms): 56 to 2,044 s each on 16 vCPUs (AMD EPYC, Intel Xeon).", "relaxed scan of a bond by B3LYP-D4 in C-PCM water, in PySCF (55 atoms): 2,801 s on 32 vCPUs (AMD EPYC).", "relaxation of the lowest candidates by B3LYP-D4 in C-PCM water, in PySCF, 2 runs (27 to 30 atoms): 231 to 725 s each on 16 vCPUs (AMD EPYC).", "relaxation of the lowest candidates by B3LYP-D4 in C-PCM water, in PySCF (28 atoms): 419 s on 8 vCPUs (AMD EPYC).", "vibrations by B3LYP-D4 in C-PCM water, in PySCF (28 atoms): 659 s on 16 vCPUs (AMD EPYC).", "search by a learned potential (OrbMol-v2) plus a model of solvation (3 atoms): 10 s on 4 vCPUs (AMD EPYC).", "relaxation of the lowest candidates by B3LYP-D4 in C-PCM water, in PySCF (3 atoms): 17 s on 4 vCPUs (AMD EPYC).", "vibrations by B3LYP-D4 in C-PCM water, in PySCF (3 atoms): 7 s on 4 vCPUs (AMD EPYC).", "def2-TZVPD single points in PySCF, in four functionals in SMD water, and in ωB97M-V also in C-PCM and a vacuum, 2 runs (27 to 30 atoms): 688 to 955 s each on 8 vCPUs (AMD EPYC, Intel Xeon).", "def2-TZVPD single points in PySCF, in four functionals in SMD water, and in ωB97M-V also in C-PCM and a vacuum, 2 runs (3 to 28 atoms): 18 to 758 s each on 4 vCPUs (AMD EPYC)."]}